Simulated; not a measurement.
{"formula": "BiInS3", "space_group": "Pnma", "property": "point defect", "of": {"defect": "S on In's site"}, "method": {"name": "DD-RSH-CAM supercell at one k-point, with the atoms held where r²SCAN+rVV10 left them after a search in PBEsol, and corrected for its size", "program": "VASP 6.6.1, with our DFT code for the band gap and the permittivities, and pydefect 0.10.1 for the correction", "known_error": "This sort of defect wasn't checked systematically, but donors' levels deeper than 0.1 eV were 0.4 eV from measured ones on average, and anion vacancies' 0.2 eV."}, "notes": ["Charges from +3 to −1 were calculated, in a supercell of 60 atoms whose images lie 10.1 Å apart. There, at one mean-value k-point, away from Γ, VASP relaxed 16 defect structures with PBEsol, and then, with r²SCAN+rVV10, the best at each charge that the defect held. A relaxation stops, often at its first step in the second functional, once it is predicted to gain under 4 meV more in the first or 8 meV in the second, and that gain is counted. One that runs out of steps may have up to 50 meV left. The size correction (after Kumagai and Oba) uses a static permittivity of 18 to 35 by axis.", "Only the nearest neighbours are listed, so longer bonds may be left out.", "The remaining notes are on the crystal's structure and ground state.", "Without spin–orbit coupling, the gap in r²SCAN+rVV10 of a compound of Pb, Bi or Po can be far wider than the real one, as it is in PbTe and Bi₂Te₃.", "With spin–orbit coupling a gap in r²SCAN+rVV10 is usually too narrow, so it needn't be nearer the real one than the gap without."], "caution": "Some of these results are doubtful; see the notes after them.", "structure": {"cell": {"a": 9.333, "b": 3.903, "c": 13.11}, "sites": [["Bi", "4c", 0.0166, 0.25, 0.155], ["In", "4c", 0.1571, 0.25, 0.5428], ["S", "4c", 0.1605, 0.25, 0.9776], ["S", "4c", 0.3053, 0.25, 0.7095], ["S", "4c", 0.4965, 0.25, 0.1153]], "relaxed_in": "r²SCAN+rVV10", "starting_structure": "a calculated one from the Alexandria database"}, "values": {"host_band_gap_eV": 2.29, "stable_charges": [1, -1], "further_charges_may_be_stable": true, "transition_levels": [{"charges": "+1/-1", "above_valence_band_eV": 1.47, "below_conduction_band_eV": 0.82}]}, "ground_state": {"method": "r²SCAN+rVV10", "program": "our DFT code", "energy_above_hull_meV_per_atom": 0, "magnetic_order": "none"}, "notes_on_the_results": {"notes": ["VASP then ran DD-RSH-CAM on three of the defect's structures and on the perfect cell, with the atoms held. Those are the states that were stable in r²SCAN or might become so, and the hybrid hasn't tested any other charge. The valence-band top is the perfect cell's highest level, moved by r²SCAN's step from its k-point to the true top, and the gap of 2.3 eV is DD-RSH-CAM's by our DFT code. These values leave out spin–orbit coupling, which narrows the ground state's gap by 0.32 eV. DD-RSH-CAM's share of exact exchange falls from 100% at short range to 11% at long range, which is the inverse of the crystal's electronic permittivity, and is half way between at 0.4 Å.", "As the Fermi level rises through the gap, the defect's charge goes from +1 to −1. (+1/−1) lies 1.47 eV above the valence-band top and 0.82 eV below the conduction-band bottom. It takes more than one electron at once, but there the charge 0 lies 0.03 eV higher, so near that a negative U isn't shown.", "Counting from the valence-band top, the study from r²SCAN+rVV10's energies, in HSE06's gap of 2.2 eV, has (+1/0) at 1.35 eV; (0/−1) at 1.40 eV. That puts (+1/0) 0.82 eV and (0/−1) 0.78 eV below HSE06's conduction-band bottom.", "At a charge of +1, it has 4 S at 2.14 to 2.52 Å, where In had 6 S at 2.56 to 2.73 Å (of which 2 S are now 3.02 Å away), and lies 0.3 Å off the site. At a charge of −1, it has 2 S at 2.06 to 2.10 Å, where In had 6 S at 2.56 to 2.73 Å (of which 4 S are now 2.96 to 3.22 Å away), and lies 0.6 Å off the site.", "At a charge of +1, DD-RSH-CAM leaves a force of 0.7 eV/Å, net of any in the perfect cell, on an atom, so that state might gain up to some tenths of an eV by relaxing.", "The remaining notes are on the crystal's structure and ground state.", "Learned potentials relaxed some other structures of this formula and put them higher, and DFT didn't calculate them, so one may still be lower."]}, "run_times": {"this_property": ["Our DFT code, r²SCAN DFPT permittivity and Born charges with their ground state (20 atoms, 36 k-points, further k-points of its own for the field's response): 36 s on 16 vCPUs (AMD EPYC).", "Our DFT code, RPA@r²SCAN dielectric matrix at one q-point with its ground state (20 atoms, 2 k-points, 1,992 empty bands, 150 eV screening cutoff): 96 s on 16 vCPUs (AMD EPYC).", "Our DFT code, DD-RSH-CAM single point (20 atoms, 24 k-points): 79 s on 32 vCPUs (AMD EPYC).", "Our DFT code, DD-RSH-CAM's screened stand-in single point with band energies (20 atoms, 24 k-points, bands at 3 k-points): 2.1 min on 32 vCPUs (AMD EPYC).", "Our DFT code, r²SCAN single point, 2 runs (20 atoms): 10 s (20 k-points) and 20 s (84 k-points) on 4 vCPUs (AMD EPYC).", "Our DFT code, r²SCAN single point with band energies, 2 runs (20 atoms, 20 k-points): 10 s (bands at 32 k-points) and 13 s (bands at 67 k-points) on 16 vCPUs (AMD EPYC).", "Our DFT code, r²SCAN single point with band energies, 3 runs (20 atoms): from 15 s (20 k-points, bands at 10 k-points) to 16 s (20 k-points, bands at 17 k-points) on 4 vCPUs (AMD EPYC), summing to 46 s.", "Our DFT code, HSE06 single point with band energies (20 atoms, 24 k-points, bands at 3 k-points): 90 s on 32 vCPUs (AMD EPYC).", "Our DFT code, r²SCAN DFPT Γ-point phonons, permittivity and Born charges with their ground state (20 atoms, 36 k-points, further k-points of its own for the field's response): 70 s on 16 vCPUs (AMD EPYC).", "pydefect, finite-size charge corrections, 17 runs: 2 to 3 s each on 4 vCPUs (AMD EPYC), summing to 42 s.", "Its runs, timed or not, include those on the perfect crystal, and the semilocal search for the defect's structures."]}}